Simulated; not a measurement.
{"formula": "GdAu2(SO4)4", "space_group": "C2/m", "property": "Mössbauer parameters", "of": {"nucleus": "155Gd"}, "method": {"name": "r²SCAN", "program": "dft", "known_error": "In our tests its isomer shifts missed 17 measured ones by 0.02 mm/s on average, of a range of 0.7."}, "notes": ["The parameters are for atoms at rest. Velocities are for the γ ray of 86.5 keV. The coupling is eQVzz, for the ground level's tabulated quadrupole moment Q of +1270 mb (Stone, IAEA, INDC(NDS)-0833, 2021).", "The isomer shift is against a source in SmPd₃, from the density at the nucleus by a straight line that is fitted to the measured shifts of 17 sites. Thirteen of those sites are in closely related silicides, and none is in an oxide. In our tests on three metals, Vzz was 0.4 to 1.6 times the measured one.", "Spin–orbit coupling is left out, which can move the gradients at and beside Gd and Au. In our tests it moved some heavy elements' by next to nothing, and Bi's in Bi₂Se₃ by over half.", "The gradients are those of the magnetic state, whose order, uneven filling of the orbitals or slight distortion can give a site a gradient or an asymmetry that the structure's symmetry forbids.", "The remaining notes are on the crystal's structure and ground state.", "r²SCAN can choose the wrong magnetic order, or give one to a crystal that really has none."], "caution": "The crystal's structure or ground state is in some doubt; see the notes after the results.", "structure": {"cell": {"a": 8.914, "b": 8.913, "c": 8.607, "beta": 108.51}, "sites": [["Gd", "2a", 0, 0, 0], ["Au", "2c", 0, 0, 0.5], ["Au", "2d", 0, 0.5, 0.5], ["S", "8j", 0.1715, 0.2512, 0.7415], ["O", "8j", 0.0241, 0.3497, 0.6789], ["O", "8j", 0.1409, 0.1594, 0.8682], ["O", "8j", 0.1854, 0.1584, 0.6035], ["O", "8j", 0.1879, 0.1555, 0.1996]], "relaxed_in": "r²SCAN", "starting_structure": "a guess, made by putting other elements into another crystal's structure, and relaxing or resizing it with learned potentials"}, "values": {"sites": {"Gd": {"isomer_shift_mm_per_s": 0.68, "quadrupole_coupling_mm_per_s": 1.12, "Vzz_1e21_V_per_m2": 2.55, "asymmetry": 0.65, "Vzz_axis": "at 59° to its shortest bond (to O)"}}}, "ground_state": {"method": "r²SCAN", "program": "dft", "energy_above_hull_meV_per_atom": 0, "magnetic_order": "ferromagnetic", "kind_of_order_is_decided_in_this_method": false}, "notes_on_the_results": {"notes": ["No hyperfine field is given, since in our tests at Eu and Gd its contact part was 3 to 8 times the whole measured field.", "The remaining notes are on the crystal's structure and ground state.", "The magnetic order is undecided, since the lowest states are too close to rank with confidence.", "Without a U, the gap in r²SCAN of a compound with moments on an open d shell can be several times too narrow."]}, "run_times": {"this_property": ["r²SCAN single point with electric field gradients (23 atoms, 144 k-points, spin-polarised): 21 s on 16 vCPUs (AMD EPYC)."]}}